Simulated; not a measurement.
{"formula": "LaNiAuSn2", "space_group": "P4/nmm", "property": "Mössbauer parameters", "of": {"nucleus": "197Au"}, "method": {"name": "r²SCAN", "program": "dft", "known_error": "Those of linear gold(I) were 11 to 38% too small, and those of square-planar gold(III) up to 1.9 mm/s off, most of all where the measured one is near zero."}, "notes": ["Spin–orbit coupling is left out, which can move the gradients at and beside Au and Sn. In our tests it moved some heavy elements' by next to nothing, and Bi's in Bi₂Se₃ by over half."], "structure": {"origin_choice": 2, "cell": {"a": 4.586, "c": 10.45}, "sites": [["La", "2c", 0.25, 0.25, 0.2518], ["Ni", "2c", 0.25, 0.25, 0.611], ["Au", "2a", 0.75, 0.25, 0], ["Sn", "2b", 0.75, 0.25, 0.5], ["Sn", "2c", 0.25, 0.25, 0.8481]], "relaxed_in": "r²SCAN", "starting_structure": "a calculated one from the Open Quantum Materials Database"}, "values": {"sites": {"Au": {"isomer_shift_mm_per_s": null, "quadrupole_splitting_mm_per_s": -1.49, "Vzz_1e21_V_per_m2": -14.1, "asymmetry": 0, "Vzz_axis": "along c"}}}, "ground_state": {"method": "r²SCAN", "program": "dft", "energy_above_hull_meV_per_atom": 0, "magnetic_order": "none"}, "notes_on_the_results": {"notes": ["The parameters are for atoms at rest. Velocities are for the γ ray of 77.3 keV. The splitting has the sign of eQVzz, for the ground level's tabulated quadrupole moment Q of +547 mb (Stone, IAEA, INDC(NDS)-0833, 2021).", "At Au the isomer shift comes out as +2.40 mm/s.", "By Löwdin's projections in the DFT code, Au's d orbitals hold 9.64 electrons, and dxy + dx²−y² − (dxz + dyz)/2 − dz² is +0.04, with z along the axis of Vzz. These counts move charge from anions to cations, so they compare only between sites with like neighbours, and to about 0.03 electron. A positive imbalance makes Vzz more positive, but uneven p orbitals, which aren't counted, often outweigh it.", "The isomer shift is against a source in Pt, from the density at the nucleus by a straight line that is fitted to the measured shifts of 12 sites. It misses those by nearly a fifth of their range, so the shift isn't given as a value.", "The remaining notes are on the crystal's structure and ground state.", "The crystal's relaxation began in space group P2_1/m with 10 atoms in the primitive cell, and ended within 0.03 Å of the higher symmetry of space group P4/nmm."]}, "run_times": {"this_property": ["r²SCAN single point with electric field gradients (10 atoms, 1,848 k-points): 4.0 min on 4 vCPUs (Intel Xeon).", "r²SCAN single point with electric field gradients on a coarser k-mesh as a check (10 atoms, 800 k-points): 2.0 min on 4 vCPUs (Intel Xeon).", "r²SCAN single point (10 atoms, 384 k-points): 53 s on 4 vCPUs (AMD EPYC).", "Together these used 27 vCPU-minutes."]}}